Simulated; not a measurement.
{"formula": "Mn2GaN", "space_group": "P6_3/mmc", "property": "plasma frequency and Fermi velocity", "method": {"name": "r²SCAN", "program": "The DFT code and BoltzTraP2 26.3.1", "known_error": "In our tests on 28 metals, its plasma frequencies missed the measured ones by 13% in the median and were mostly too high, most of all in the magnets Fe and FeSn, at 1.7 and 2.6 times the measured."}, "notes": ["BoltzTraP2 interpolated the bands from 483 irreducible k-points. The sums over the Fermi surface are at 300 K, without spin–orbit coupling. The plasma frequency is Drude's, unscreened. All electrons are taken to have one mean free path λ, which isn't calculated. Correlations that make electrons heavier are left out.", "These are the figures of the magnetic order that is given, and can change much with that order.", "The remaining notes are on the crystal's structure and ground state.", "r²SCAN can give a metal moments that are too large, or that the real one lacks, and can choose the wrong order.", "r²SCAN's large moments on Mn made several metals' volumes over 5% too large in our tests."], "caution": "The crystal's structure or ground state is in some doubt; see the notes after the results.", "values": {"plasma_frequency_eV": 2.93, "rms_fermi_velocity_1e5_m_per_s": 3.16, "resistivity_times_mean_free_path_1e-16_ohm_m2": 20.0, "lowest_plasma_frequency_eV": 2.43, "highest_plasma_frequency_eV": 3.14, "resistivity_times_mean_free_path_along_best_axis_1e-16_ohm_m2": 17.8, "resistivity_times_mean_free_path_along_worst_axis_1e-16_ohm_m2": 26.3}, "structure": {"cell": {"a": 2.925, "c": 12.942}, "sites": [["Mn", "4f", "1/3", "2/3", 0.5879], ["Ga", "2c", "1/3", "2/3", 0.25], ["N", "2a", 0, 0, 0]], "relaxed_in": "r²SCAN", "starting_structure": "a calculated one from the Open Quantum Materials Database"}, "ground_state": {"method": "r²SCAN", "program": "dft", "energy_above_hull_meV_per_atom": 35, "magnetic_order": "antiferromagnetic"}, "notes_on_the_results": {"notes": ["The plasma frequency is 3.14 eV in the ab plane and 2.43 along c, with a root mean square of 2.93. On their own k-mesh, these sums have 0.39 states per eV and atom at the Fermi level.", "The resistivity times λ is 17.8 × 10⁻¹⁶ Ω m² in the ab plane and 26.3 along c, with a harmonic mean of 20.0.", "The remaining notes are on the crystal's structure and ground state.", "In its magnetic order, a distortion strains the crystal by up to 0.2% and shifts atoms by up to 0.05 Å, which is averaged out in the structure that is given."]}, "run_times": {"this_property": ["r²SCAN single point with band energies, 5 runs (16 atoms, 600 k-points, spin-polarised): from 36 s (bands at 82 k-points) to 71 s (bands at 483 k-points) on 16 vCPUs, summing to 4.3 min.", "BoltzTraP2, band interpolation and Boltzmann transport, 3 runs (16 atoms): from 4 s (14 bands, 82 irreducible k-points) to 7 s (14 bands, 483 irreducible k-points) on 4 vCPUs (AMD EPYC), summing to 16 s.", "Together these used 70 vCPU-minutes."]}}